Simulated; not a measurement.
{"formula": "ScHfGa6", "space_group": "P4/mmm", "property": "plasma frequency and Fermi velocity", "method": {"name": "r²SCAN", "program": "The DFT code and BoltzTraP2 26.3.1", "known_error": "In our tests on 28 metals, its plasma frequencies missed the measured ones by 13% in the median and were mostly too high, most of all in the magnets Fe and FeSn, at 1.7 and 2.6 times the measured."}, "notes": ["BoltzTraP2 interpolated the bands from 2448 irreducible k-points. The sums over the Fermi surface are at 300 K, without spin–orbit coupling. The plasma frequency is Drude's, unscreened. All electrons are taken to have one mean free path λ, which isn't calculated. Correlations that make electrons heavier are left out."], "structure": {"cell": {"a": 4.066, "c": 8.138}, "sites": [["Sc", "1a", 0, 0, 0], ["Hf", "1b", 0, 0, 0.5], ["Ga", "1c", 0.5, 0.5, 0], ["Ga", "1d", 0.5, 0.5, 0.5], ["Ga", "4i", 0, 0.5, 0.2488]], "relaxed_in": "r²SCAN", "starting_structure": "a calculated one from the Alexandria database"}, "values": {"plasma_frequency_eV": 6.01, "rms_fermi_velocity_1e5_m_per_s": 9.17, "resistivity_times_mean_free_path_1e-16_ohm_m2": 13.7, "lowest_plasma_frequency_eV": 5.93, "highest_plasma_frequency_eV": 6.16, "resistivity_times_mean_free_path_along_best_axis_1e-16_ohm_m2": 13.4, "resistivity_times_mean_free_path_along_worst_axis_1e-16_ohm_m2": 13.8}, "ground_state": {"method": "r²SCAN", "program": "dft", "energy_above_hull_meV_per_atom": 10, "magnetic_order": "none"}, "notes_on_the_results": {"notes": ["The plasma frequency is 5.93 eV in the ab plane and 6.16 along c, with a root mean square of 6.01. On their own k-mesh, these sums have 0.28 states per eV and atom at the Fermi level.", "The resistivity times λ is 13.8 × 10⁻¹⁶ Ω m² in the ab plane and 13.4 along c, with a harmonic mean of 13.7."]}, "run_times": {"this_property": ["r²SCAN single point with band energies, 2 runs (8 atoms, 384 k-points): 11 s (bands at 160 k-points) and 17 s (bands at 65 k-points) on 4 vCPUs (AMD EPYC).", "r²SCAN single point with band energies, 7 runs (8 atoms, 384 k-points): from 10 s (bands at 369 k-points) to 32 s (bands at 2,448 k-points) on 16 vCPUs (AMD EPYC), summing to 1.8 min.", "BoltzTraP2, band interpolation and Boltzmann transport, 5 runs (8 atoms, 5 bands): from 10 s (160 irreducible k-points) to 54 s (2,448 irreducible k-points) on 4 vCPUs (AMD EPYC), summing to 1.8 min.", "Together these used 38 vCPU-minutes."]}}